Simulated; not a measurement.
{"formula": "InVO4", "space_group": "C2/m", "property": "band gap under pressure", "method": {"name": "r²SCAN, from cells of slightly less and more volume with the shape and atoms relaxed, at 0 K", "program": "dft", "known_error": "In our tests of r²SCAN on nine mostly stiff crystals without moments, the gap's dE/d ln V was on average 1.0 eV from the measured one and its dE/dP 7 meV per GPa, though a soft crystal's error per GPa can be many times that."}, "notes": ["The remaining notes are on the crystal's structure and ground state.", "A real form can lie above another if it is made at high pressure or temperature. DFT can also misrank two forms, as r²SCAN puts rutile above anatase, and hcp Co above bcc.", "In our tests on thirteen oxides of pentavalent V, the gap in r²SCAN was from 13% narrower than the measured one to 30% wider, and more often wider."], "values": {"gap_slope_with_pressure_meV_per_GPa": 9.1, "gap_slope_with_log_volume_eV": -1.19, "least_direct_gap_slope_with_log_volume_eV": -2.33, "hydrostatic_bulk_modulus_GPa": 132}, "measured": ["Measured on InVO4 (CrVO4-type, Cmcm): bulk modulus 69 GPa.", "Measured on InVO4 (Cmcm): bulk modulus 69 GPa (powder, synchrotron X-ray diffraction in a diamond-anvil cell).", "Measured on InVO4 (phase II): pressure slope of the gap 13.5 meV/GPa (optical absorption)."], "structure": {"cell": {"a": 10.306, "b": 9.429, "c": 7.058, "beta": 104.82}, "sites": [["In", "4g", 0, 0.1875, 0], ["In", "4i", 0.2112, 0, 0.3684], ["V", "4h", 0, 0.252, 0.5], ["V", "4i", 0.2732, 0, 0.905], ["O", "4i", 0.1412, 0, 0.0388], ["O", "4i", 0.2066, 0, 0.6622], ["O", "8j", 0.0479, 0.1553, 0.313], ["O", "8j", 0.1324, 0.3498, 0.6078], ["O", "8j", 0.1402, 0.3512, 0.027]], "relaxed_in": "r²SCAN", "starting_structure": "a calculated one from the Materials Project"}, "ground_state": {"method": "r²SCAN", "program": "dft", "energy_above_hull_meV_per_atom": 24, "band_gap_eV": 3.35, "magnetic_order": "none"}, "notes_on_the_results": {"notes": ["With 2% less and more volume (steps of 0.02 in ln V), and the shape and atoms relaxed, the pressure changes by +2.74 and −2.52 GPa, which is a bulk modulus of 132 GPa. Each 1% of volume changes a by 0.32%, b by 0.36% and c by 0.29%, and the angles too.", "The r²SCAN gap changes by +22 meV when squeezed and by −25 meV when stretched, so dE/d ln V is −1.19 eV and dE/dP is 9.1 meV per GPa.", "The least direct gap changes by +45 meV when squeezed and by −48 meV when stretched, so its dE/d ln V is −2.33 eV and its dE/dP is 17.7 meV per GPa.", "The remaining notes are on the crystal's structure and ground state.", "The crystal lies 24 meV per atom above another structure of this formula, a measured one (COD 2106117) in space group Cmcm."]}, "run_times": {"this_property": ["r²SCAN relaxation in a fixed cell, 7 runs (24 atoms, 120 k-points): from 22 s (3 steps) to 2.7 min (6 steps) on 16 vCPUs, summing to 11 min.", "r²SCAN single point with band energies, 3 runs (24 atoms, 36 k-points): from 16 s (bands at 44 k-points) to 32 s (bands at 48 k-points) on 16 vCPUs, summing to 67 s.", "Together these used 3.2 vCPU-hours."]}}